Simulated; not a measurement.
{"formula": "Mo3Cr5", "space_group": "Cmmm", "property": "magnetic ground state among collinear orders", "method": {"name": "r²SCAN", "program": "dft", "known_error": "On metals of V to Ni other than oxides and halides in our tests, it told rightly whether a magnet has a net moment or is an antiferromagnet in 82 of 96, made strong magnets' net moments 14% too large on average, and gave moments to 13 of 22 that have no magnetic order. Its competing phases and elements may have used any of our builds. Put on one zero, their energies agreed within 0.13 meV per atom in nine of ten, but about one magnetic run in fifty ended in another state."}, "notes": ["The moments are spins alone, and a site's is that within a sphere whose radius is about 0.4 of its atom's shortest bond.", "A label such as Mo1 counts that element's sites, in the structure's order.", "r²SCAN puts the magnetic metals Cr, Fe and Co too low in energy beside many of their compounds, so one that has been made can seem unstable, most of all where that element is among its competing phases.", "Plain r²SCAN's moments in the antiferromagnetic metals that we tested were about right where the measured ones are large, but 1 to 2 μB too high where those are about 2 μB or less. Plain r²SCAN also gives moments, small or large, to many metals that have no magnetic order.", "r²SCAN's large moments on Cr made several metals' volumes over 5% too large in our tests."], "caution": "Some of these results are doubtful; see the notes after them.", "values": {"magnetic_order": "antiferromagnetic", "kind_of_order_is_decided_in_this_method": true, "net_moment_μB_per_formula_unit": 0.0, "site_moments_μB": {"Mo1": [0.26, -0.26], "Mo2": [0.5, -0.5], "Cr1": [2.71, -2.71], "Cr2": [2.52, -2.52], "Cr3": [2.68, -2.68]}, "list_of_orders": [{"order": "the ground state's order (spins opposed in all of the Cr2–Cr3 pairs at 2.58 Å, all of the Cr1–Cr3 pairs at 2.58 Å, all of the Cr1–Cr1 pairs at 2.65 Å and none of the Cr2–Cr2 pairs at 8.93 Å)", "energy_meV_per_magnetic_atom": -502}, {"order": "spins opposed in all of the Cr2–Cr3 pairs at 2.58 Å, all of the Cr1–Cr3 pairs at 2.58 Å, all of the Cr1–Cr1 pairs at 2.65 Å and all of the Cr2–Cr2 pairs at 8.93 Å", "energy_meV_per_magnetic_atom": -472}, {"order": "spins opposed in none of the Cr2–Cr3 pairs at 2.58 Å, all of the Cr1–Cr3 pairs at 2.58 Å, all of the Cr1–Cr1 pairs at 2.65 Å and none of the Cr2–Cr2 pairs at 8.93 Å", "energy_meV_per_magnetic_atom": -236}, {"order": "no moments", "energy_meV_per_magnetic_atom": 0}]}, "structure": {"cell": {"a": 3.069, "b": 4.316, "c": 17.213}, "sites": [["Mo", "2a", 0, 0, 0], ["Mo", "4l", 0, 0.5, 0.1319], ["Cr", "2d", 0, 0, 0.5], ["Cr", "4k", 0, 0, 0.2593], ["Cr", "4l", 0, 0.5, 0.3795]], "relaxed_in": "r²SCAN", "starting_structure": "a calculated one from the Alexandria database"}, "ground_state": {"method": "r²SCAN", "program": "dft", "energy_above_hull_meV_per_atom": 64}, "notes_on_the_results": {"notes": ["By their coarse meshes of k-points, the list's energies can be several meV off.", "Spins are opposed in all of the Cr2–Cr3 pairs at 2.58 Å and in all of the Cr1–Cr3 pairs at 2.58 Å. The spins form alternating (100) layers, 1.5 Å apart.", "This is the lowest state found from 44 collinear starts. The list's distances and energies, per Cr, are from rougher runs with fewer k-points, on one structure close to the final one. With the two compared states relaxed and with the full k-points, this state lies 330 meV per Cr below the state without moments. The list leaves out further states, from −18.4 up."]}}